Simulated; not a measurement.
{"formula": "Ag3F5", "space_group": "C2/m", "property": "magnetic moments under pressure", "method": {"name": "r²SCAN, from cells of slightly less and more volume with the shape and atoms relaxed, at 0 K", "program": "dft", "known_error": "In our tests of r²SCAN on three strongly magnetic metals, the net moment's fall with pressure was within 12% of the measured one in two of them, but three times too small in YFe₂, and in 29 crystals whose d ln m/d ln V was 1 or more, another meta-GGA found no magnetic order in half, and typically differed by a factor of two in the rest."}, "notes": ["The remaining notes are on the crystal's structure and ground state.", "Without a U, r²SCAN can turn an insulating oxide or halide with moments into a metal.", "r²SCAN can give a metal moments that are too large, or that the real one lacks, and can choose the wrong order."], "caution": "The crystal's structure or ground state is in some doubt; see the notes after the results.", "values": {"log_moment_slope_with_log_volume": 0.0, "hydrostatic_bulk_modulus_GPa": 60.8}, "structure": {"cell": {"a": 6.944, "b": 10.991, "c": 6.699, "beta": 111.17}, "sites": [["Ag", "2a", 0, 0, 0], ["Ag", "2d", 0, 0.5, 0.5], ["Ag", "4g", 0, 0.3266, 0], ["Ag", "4h", 0, 0.1618, 0.5], ["F", "4i", 0.1456, 0, 0.4042], ["F", "8j", 0.0766, 0.322, 0.3353], ["F", "8j", 0.1812, 0.134, 0.939]], "relaxed_in": "r²SCAN", "starting_structure": "a calculated one from the Alexandria database"}, "ground_state": {"method": "r²SCAN", "program": "dft", "energy_above_hull_meV_per_atom": 17, "magnetic_order": "ferrimagnetic", "kind_of_order_is_decided_in_this_method": false}, "notes_on_the_results": {"notes": ["With 2% less and more volume (steps of 0.02 in ln V), and the shape and atoms relaxed, in the same magnetic order, the pressure changes by +1.29 and −1.14 GPa, which is a bulk modulus of 60.8 GPa. Each 1% of volume changes a by 0.14%, b by 0.31% and c by 0.32%, and the angles too.", "The integral of the spin density's size, which is 0.22 μB per atom, changes by −0.03% when squeezed and by −0.04% when stretched, so d ln m/d ln V is 0.00. The net moment doesn't change.", "The remaining notes are on the crystal's structure and ground state.", "The magnetic order is undecided, since the lowest states are too close to rank with confidence."]}, "run_times": {"this_property": ["r²SCAN relaxation in a fixed cell, 7 runs (16 atoms, 392 k-points, spin-polarised): from 56 s (2 steps) to 95 s (5 steps) on 16 vCPUs (AMD EPYC), summing to 8.9 min."]}}